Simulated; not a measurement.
{"material": "amorphous Al₀.₈Hf₀.₂O₁.₆ on Si", "family": "amorphous insulators on silicon, germanium and other cubic channels", "design": {"channel": "Si", "host": "Al", "guest": "Hf", "share": 0.2, "nitrogen": 0}, "what": "one cell of amorphous Al₀.₈Hf₀.₂O₁.₆", "formula": "Al36Hf9O72", "method": "Quenched from the melt with the learned potential PET-MAD, which also gave the vibrations, and relaxed with its cell in r²SCAN (our DFT code). The gap with vibrations is from one snapshot, so its difference from the gap at rest is noisy. A gap is at Γ. It passes over one filled level for every 20 anions, and up to as many empty ones that are spread over fewer than ten atoms. Our DFT code is version 0.2.0, and VASP is version 6.6.1, in our patched build r10. PET-MAD gives forces in two ways, as the gradient of its energy and by a quicker direct prediction, which needn't agree with it. This cell was quenched with the gradient, and the glasses in the method's own check against measurements with the direct forces. The optical permittivity is from r²SCAN in VASP.", "check_against_measurements": {"summary": "This method failed its check, against internal photoemission from one group on 12 channels and photoemission from seven groups on silicon. Between channels, a change in the insulator's conduction edge over the channel's valence edge was 0.68 eV off (root mean square), where 0.5 was allowed and predicting no change gives 0.70. A change of insulator was 0.69 eV off for electrons, against 0.64, and 0.87 for holes, against 0.92. Without silica, both were about twice as far off as predicting no change. Against internal photoemission, the conduction edges of insulators other than silica lay 0.5 eV too low on silicon, on average, and 0.5 eV too high on germanium. Barriers for holes were 0.7 eV too high on average, and Al₂O₃'s and HfO₂'s on silicon 0.9 to 2.3 eV too high. Nine of the alloy channels weren't compared, SiGe among them. The channel's gap, which the barrier for electrons subtracts, is unchecked, as are the density, the permittivity and the bonds.", "properties": {}}, "caveats": ["By our own rule, a cell is partly crystallised if its cations' strongest Bragg peak is over half a perfect crystal's. Glassy ones have 0.15 to 0.4 of it, and some lie between.", "The hybrid's gaps of these glasses can miss those of real films by about 2 eV either way. Silica's is 9.9 eV against a measured 8.9 (Afanas'ev and Stesmans, 2000)."], "quench_ps": 13.8, "partly_crystallised": false, "density_g_cm3": 4.736, "optical_permittivity_zz": 3.08, "gap_ev": {"r2scan": 4.485, "hse06": 5.597, "dielectric_dependent_pbe0": 7.099, "dielectric_dependent_pbe0_with_vibrations": 6.89}, "cations": {"Al": {"anions_around": 4.722, "median_bond_angstrom": 1.821}, "Hf": {"anions_around": 6.222, "median_bond_angstrom": 2.104}}, "largest_force_left_ev_angstrom": 0.033, "structure_from_learned_potential": {"lattice_angstrom": [[10.962, 0.0, 0.0], [0.0, 10.962, 0.0], [0.0, 0.0, 10.962]], "sites_fractional": [["O", 0.6302, 0.1126, 0.7232], ["O", 0.9949, 0.2286, 0.1009], ["O", 0.4297, 0.8936, 0.9926], ["O", 0.7649, 0.673, 0.2182], ["O", 0.6524, 0.4471, 0.3349], ["O", 0.5945, 0.2546, 0.1214], ["O", 0.013, 0.4378, 0.663], ["Al", 0.9099, 0.8153, 0.6511], ["O", 0.1205, 0.7505, 0.3824], ["O", 0.9314, 0.9469, 0.7427], ["O", 0.5615, 0.0918, 0.9545], ["O", 0.6434, 0.51, 0.087], ["O", 0.9614, 0.251, 0.79], ["O", 0.8135, 0.0202, 0.3473], ["Al", 0.9216, 0.6548, 0.8381], ["O", 0.5069, 0.716, 0.2159], ["Al", 0.4182, 0.6745, 0.7096], ["Al", 0.1902, 0.721, 0.885], ["O", 0.2631, 0.5562, 0.307], ["Hf", 0.0494, 0.9197, 0.3856], ["O", 0.9182, 0.9164, 0.0587], ["Al", 0.0731, 0.278, 0.6681], ["Hf", 0.0625, 0.5667, 0.3575], ["Al", 0.2915, 0.1864, 0.6288], ["Al", 0.5884, 0.9249, 0.9917], ["O", 0.0328, 0.3857, 0.325], ["Al", 0.4142, 0.7175, 0.9906], ["O", 0.0694, 0.0947, 0.9278], ["O", 0.918, 0.8337, 0.4935], ["Al", 0.3398, 0.9248, 0.8589], ["Al", 0.9318, 0.193, 0.9442], ["Al", 0.8915, 0.3904, 0.7604], ["O", 0.5758, 0.7265, 0.9856], ["O", 0.6825, 0.8863, 0.8665], ["Hf", 0.9329, 0.7451, 0.0911], ["Hf", 0.1652, 0.1326, 0.1793], ["Al", 0.1083, 0.5675, 0.6651], ["O", 0.0181, 0.6974, 0.7024], ["O", 0.8004, 0.7098, 0.7261], ["O", 0.0375, 0.7084, 0.9386], ["Al", 0.7592, 0.9963, 0.777], ["O", 0.9065, 0.8385, 0.2647], ["Al", 0.6251, 0.4814, 0.7106], ["O", 0.7316, 0.9026, 0.6271], ["O", 0.1936, 0.3264, 0.8065], ["Al", 0.8319, 0.7384, 0.3701], ["O", 0.6837, 0.7678, 0.4373], ["O", 0.216, 0.5781, 0.7886], ["O", 0.4677, 0.6121, 0.4496], ["Al", 0.675, 0.7152, 0.8545], ["Al", 0.5075, 0.7535, 0.3706], ["Al", 0.2001, 0.1851, 0.8874], ["Al", 0.7733, 0.4782, 0.9775], ["O", 0.2588, 0.73, 0.0427], ["O", 0.659, 0.5571, 0.5735], ["O", 0.5679, 0.7288, 0.7177], ["O", 0.3995, 0.3736, 0.154], ["Al", 0.4994, 0.4454, 0.0515], ["O", 0.8228, 0.2642, 0.3066], ["O", 0.1728, 0.565, 0.5188], ["Al", 0.3042, 0.6453, 0.4554], ["Al", 0.321, 0.4014, 0.2871], ["O", 0.4044, 0.2462, 0.7256], ["O", 0.1816, 0.8855, 0.8363], ["O", 0.8965, 0.599, 0.4049], ["O", 0.8076, 0.6827, 0.9662], ["Al", 0.735, 0.5121, 0.2246], ["Al", 0.0734, 0.9984, 0.7984], ["O", 0.3832, 0.1184, 0.5138], ["O", 0.3316, 0.7427, 0.5941], ["O", 0.9034, 0.4993, 0.8725], ["O", 0.5909, 0.1421, 0.3669], ["O", 0.1785, 0.9619, 0.5056], ["Hf", 0.4186, 0.1931, 0.0646], ["O", 0.0404, 0.1188, 0.3405], ["Al", 0.107, 0.2635, 0.4182], ["O", 0.358, 0.7508, 0.8378], ["Al", 0.6791, 0.7197, 0.6024], ["O", 0.2334, 0.2375, 0.0391], ["O", 0.674, 0.8883, 0.1303], ["Hf", 0.3462, 0.4251, 0.8295], ["O", 0.1497, 0.931, 0.2202], ["O", 0.7421, 0.3619, 0.7099], ["O", 0.4047, 0.5503, 0.97], ["Hf", 0.2235, 0.7606, 0.2203], ["O", 0.3415, 0.0873, 0.1831], ["Al", 0.4831, 0.2298, 0.4503], ["O", 0.4705, 0.3339, 0.9319], ["O", 0.863, 0.4623, 0.1401], ["Al", 0.4804, 0.1162, 0.7935], ["O", 0.3411, 0.7884, 0.368], ["Al", 0.6981, 0.1801, 0.0011], ["O", 0.7883, 0.3121, 0.9653], ["O", 0.1641, 0.1182, 0.7166], ["O", 0.6669, 0.5407, 0.8519], ["O", 0.9852, 0.2329, 0.5277], ["O", 0.2228, 0.2671, 0.2998], ["O", 0.77, 0.1383, 0.5373], ["Al", 0.6867, 0.2341, 0.6328], ["Al", 0.5595, 0.4719, 0.4587], ["Al", 0.639, 0.7275, 0.1326], ["Al", 0.6826, 0.2036, 0.2478], ["O", 0.4548, 0.511, 0.7083], ["Al", 0.8171, 0.9645, 0.1768], ["O", 0.5131, 0.9068, 0.4491], ["O", 0.8045, 0.0977, 0.899], ["Hf", 0.3503, 0.9238, 0.5381], ["O", 0.3405, 0.0945, 0.8984], ["O", 0.1981, 0.2908, 0.5537], ["O", 0.7579, 0.1087, 0.1367], ["Hf", 0.6809, 0.9848, 0.4698], ["Al", 0.9323, 0.3327, 0.2048], ["O", 0.0678, 0.6535, 0.1874], ["O", 0.424, 0.3724, 0.4058], ["Al", 0.8841, 0.1638, 0.4204], ["O", 0.407, 0.9775, 0.7156], ["O", 0.579, 0.3195, 0.5513]]}, "structure_after_r2scan": {"lattice_angstrom": [[11.472, -0.158, -0.353], [-0.158, 10.644, -0.113], [-0.353, -0.113, 10.725]], "sites_fractional": [["O", 0.6087, 0.1443, 0.7388], ["O", 0.9896, 0.2199, 0.0963], ["O", 0.4336, 0.8956, 1.0], ["O", 0.7311, 0.6761, 0.2557], ["O", 0.6508, 0.4225, 0.332], ["O", 0.5853, 0.2757, 0.1276], ["O", 0.0115, 0.4161, 0.6718], ["Al", 0.9325, 0.8044, 0.6508], ["O", 0.1238, 0.7376, 0.3788], ["O", 0.9637, 0.9373, 0.7386], ["O", 0.5615, 0.0945, 0.9694], ["O", 0.6479, 0.5297, 0.0951], ["O", 0.9714, 0.2314, 0.8085], ["O", 0.8111, 0.025, 0.361], ["Al", 0.9249, 0.6561, 0.844], ["O", 0.4897, 0.7161, 0.1808], ["Al", 0.4368, 0.6811, 0.7073], ["Al", 0.2018, 0.7139, 0.878], ["O", 0.2475, 0.5457, 0.2965], ["Hf", 0.0595, 0.9103, 0.3827], ["O", 0.9125, 0.9778, 0.0634], ["Al", 0.0763, 0.2606, 0.6753], ["Hf", 0.0505, 0.5569, 0.3465], ["Al", 0.2883, 0.171, 0.6219], ["Al", 0.5865, 0.9229, 0.0018], ["O", 0.031, 0.3691, 0.3248], ["Al", 0.4265, 0.7109, 0.0034], ["O", 0.0944, 0.0695, 0.9408], ["O", 0.9378, 0.8278, 0.4916], ["Al", 0.3564, 0.9211, 0.8525], ["Al", 0.9439, 0.1297, 0.9548], ["Al", 0.9012, 0.3754, 0.78], ["O", 0.5831, 0.7358, 0.9788], ["O", 0.6788, 0.9018, 0.8774], ["Hf", 0.9625, 0.7997, 0.0787], ["Hf", 0.1607, 0.116, 0.1639], ["Al", 0.1054, 0.5482, 0.6625], ["O", 0.0124, 0.6715, 0.7005], ["O", 0.8086, 0.7296, 0.7229], ["O", 0.0507, 0.7311, 0.9317], ["Al", 0.7141, 0.0219, 0.7812], ["O", 0.9016, 0.8422, 0.2547], ["Al", 0.6341, 0.4912, 0.703], ["O", 0.7065, 0.9347, 0.6372], ["O", 0.1984, 0.327, 0.8109], ["Al", 0.8339, 0.7461, 0.3708], ["O", 0.7127, 0.7951, 0.4539], ["O", 0.216, 0.5716, 0.7852], ["O", 0.4607, 0.6103, 0.4194], ["Al", 0.685, 0.7327, 0.8573], ["Al", 0.4771, 0.752, 0.3379], ["Al", 0.2069, 0.1842, 0.8894], ["Al", 0.7662, 0.4876, 0.9817], ["O", 0.2694, 0.7076, 0.0347], ["O", 0.6526, 0.5728, 0.5626], ["O", 0.5784, 0.7424, 0.7145], ["O", 0.4, 0.3704, 0.1544], ["Al", 0.5173, 0.4263, 0.0612], ["O", 0.825, 0.275, 0.3281], ["O", 0.1647, 0.5526, 0.5141], ["Al", 0.2943, 0.6354, 0.4479], ["Al", 0.3139, 0.3923, 0.279], ["O", 0.393, 0.2578, 0.7152], ["O", 0.2052, 0.8747, 0.8284], ["O", 0.8866, 0.5861, 0.3804], ["O", 0.8278, 0.7131, 0.9714], ["Al", 0.7549, 0.515, 0.2557], ["Al", 0.0988, 0.9823, 0.7948], ["O", 0.3833, 0.1168, 0.5056], ["O", 0.3433, 0.7317, 0.5831], ["O", 0.9028, 0.4998, 0.8892], ["O", 0.586, 0.1552, 0.371], ["O", 0.1917, 0.9596, 0.5034], ["Hf", 0.4123, 0.1814, 0.0815], ["O", 0.0618, 0.0957, 0.3219], ["Al", 0.1075, 0.243, 0.4103], ["O", 0.3734, 0.7415, 0.8381], ["Al", 0.6842, 0.7404, 0.6042], ["O", 0.2397, 0.2346, 0.0447], ["O", 0.6753, 0.8914, 0.1432], ["Hf", 0.3521, 0.4282, 0.8219], ["O", 0.1246, 0.8972, 0.185], ["O", 0.7591, 0.3798, 0.7025], ["O", 0.4246, 0.5369, 0.9728], ["Hf", 0.2108, 0.7316, 0.202], ["O", 0.3284, 0.0677, 0.1872], ["Al", 0.4794, 0.2337, 0.4577], ["O", 0.4656, 0.3132, 0.9279], ["O", 0.8497, 0.4485, 0.1481], ["Al", 0.4795, 0.1697, 0.8253], ["O", 0.3266, 0.7838, 0.3488], ["Al", 0.693, 0.1935, 0.0083], ["O", 0.7255, 0.3348, 0.9457], ["O", 0.1695, 0.112, 0.7218], ["O", 0.6817, 0.5617, 0.8469], ["O", 0.995, 0.1982, 0.5264], ["O", 0.217, 0.2613, 0.2927], ["O", 0.7568, 0.1514, 0.5528], ["Al", 0.6805, 0.2502, 0.643], ["Al", 0.555, 0.4781, 0.4485], ["Al", 0.6365, 0.7108, 0.1326], ["Al", 0.6719, 0.2508, 0.2689], ["O", 0.4653, 0.5159, 0.7083], ["Al", 0.8065, 0.986, 0.1876], ["O", 0.5117, 0.8945, 0.4295], ["O", 0.7945, 0.1131, 0.8989], ["Hf", 0.3582, 0.9194, 0.5256], ["O", 0.3467, 0.0977, 0.8978], ["O", 0.1925, 0.2772, 0.5531], ["O", 0.7502, 0.1377, 0.1534], ["Hf", 0.6714, 0.9874, 0.4635], ["Al", 0.9219, 0.3139, 0.2049], ["O", 0.0498, 0.645, 0.1735], ["O", 0.4214, 0.3728, 0.4022], ["Al", 0.8637, 0.1691, 0.445], ["O", 0.3991, 0.9699, 0.703], ["O", 0.5737, 0.337, 0.563]]}, "run_times": ["r²SCAN and HSE06 on the channel's crystal in our DFT code (8 atoms): 26 s on 16 vCPUs (Intel Xeon).", "melt and quench of the insulator on the channel with PET-MAD, 10 runs (234 atoms): 643 to 3,903 s each on 16 vCPUs (AMD EPYC, Intel Xeon).", "r²SCAN relaxation of the stack in our DFT code, 10 runs (234 atoms): 98 to 256 s each on 16 vCPUs (AMD EPYC, Intel Xeon).", "melt, quench and vibrations of the glass with PET-MAD, on its energy's gradient, 6 runs (117 atoms): 4,605 to 6,360 s each on 4 vCPUs (AMD EPYC).", "r²SCAN relaxation of the glass in our DFT code, 6 runs (117 atoms): 74 to 332 s each on 16 vCPUs (AMD EPYC).", "levels of the glass in our DFT code, once with HSE06 and twice with dielectric-dependent PBE0, 6 runs (117 atoms): 200 to 386 s each on 16 vCPUs (AMD EPYC)."]}